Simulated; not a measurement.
{"formula": "Ba2Cd", "space_group": "I4/mmm", "property": "one free layer's structure and bands, and the energy to peel it off the crystal", "method": {"name": "r²SCAN+rVV10", "program": "dft", "known_error": "In our tests its exfoliation energies lay within the wide scatter of measurements for three crystals and 35% under the one measurement for a fourth, and of gapless layers only graphene has been compared, whose work function it put 0.3 eV too low."}, "notes": ["Those differ slightly, which adds to the error of any difference between the runs, and can by itself fail a check.", "Energies are for each Å² that the layer has in the crystal.", "The layer's values leave out spin–orbit coupling.", "The layer was relaxed with about 14 Å of vacuum between its images, keeping its symmetry, and wasn't tested for distortions or unstable vibrations. Its cell is converged to about 0.3% by its stress, with any steps made between relaxations in fixed cells.", "The space group and the ground state are the bulk crystal's, as are the sizes of the errors in the later notes, though their warnings about the method hold for the layer too."], "caution": "Some of these results are doubtful; see the notes after them.", "values": {"exfoliation_energy_meV_per_Å2": 40.2, "exfoliation_energy_meV_per_atom": 241, "layer_band_gap_eV": 0.0, "layer_states_at_fermi_level_per_eV_per_atom": 0.91, "layer_work_function_eV": 2.87, "layer_magnetic_order": "none", "layer_thickness_between_outermost_nuclei_Å": 3.99, "layer_strain_when_freed_percent": -1.8, "layer_spacing_in_the_crystal_Å": 7.64, "shortest_contact_between_layers_Å": 4.74}, "structure": {"free_layer": {"layer_group_in_its_standard_setting": "p4/mmm", "cell": {"a": 4.17, "b": 4.17, "gamma": 90.0}, "columns": ["element", "x", "y", "height_Å"], "atoms": [["Ba", 0.0, 0.0, -1.993], ["Ba", 0.0, 0.0, 1.993], ["Cd", 0.5, 0.5, 0.0]], "relaxed_in": "r²SCAN+rVV10"}, "bulk_crystal": {"cell": {"a": 4.246, "c": 15.285}, "sites": [["Ba", "4e", 0, 0, 0.3702], ["Cd", "2a", 0, 0, 0]], "relaxed_in": "r²SCAN+rVV10", "starting_structure": "a measured one from the Crystallography Open Database"}}, "ground_state": {"method": "r²SCAN+rVV10", "program": "dft", "energy_above_hull_meV_per_atom": 0, "magnetic_order": "none"}, "notes_on_the_results": {"notes": ["The shortest contact between the crystal's layers is Ba–Ba, which may be partly a chemical bond, unlike those in the van der Waals crystals of our tests.", "The remaining notes are on the crystal's structure and ground state.", "Learned potentials relaxed some other structures of this formula and put them higher, and DFT didn't calculate them, so one may still be lower."]}, "run_times": {"this_property": ["r²SCAN+rVV10 single point (3 atoms, 1,521 k-points): 28 s on 4 vCPUs (AMD EPYC).", "r²SCAN+rVV10 single point (3 atoms, 1,521 k-points): 24 s on 16 vCPUs (AMD EPYC).", "r²SCAN+rVV10 single point, 4 runs (3 atoms, 169 k-points, cell with vacuum): from 11 s to 58 s (spin-polarised) on 4 vCPUs (AMD EPYC), summing to 2.3 min.", "r²SCAN+rVV10 relaxation in a fixed cell, 3 runs (3 atoms, 169 k-points, spin-polarised, cell with vacuum, 3 steps): 31 to 35 s each on 16 vCPUs (AMD EPYC), summing to 99 s.", "r²SCAN+rVV10 single point with band energies (3 atoms, 169 k-points, bands at 100 k-points, cell with vacuum): 24 s on 4 vCPUs (AMD EPYC).", "Together these used 46 vCPU-minutes."]}}